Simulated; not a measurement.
{"formula": "MgZr3Ir4", "space_group": "R-3m", "property": "orbital make-up of the electronic states", "method": {"name": "r²SCAN, with Löwdin's projections of the states", "program": "our DFT code", "known_error": "In our tests on 61 crystals, our DFT code and VASP agreed within 0.05 eV on a centre and 1 point on a share nine times in ten, but another choice of orbitals often changes a share by 10 to 60% of itself, and typically moves a centre by 0.1 eV, or by 0.3 for an early metal's d and 0.7 for a metal's p."}, "notes": ["Our DFT code projects the states on free atoms' orbitals, made orthogonal by Löwdin's method, and our own script averages over energy, so counts and shares are approximate.", "A shell's centre is the mean energy of the middle 80% of its filled states, over all its element's atoms, and its marks are the means around their 10% and 90% points. Its count includes its share of the bonds, so a formally empty shell has one too.", "Energies are from the Fermi level, and states are counted down to −12 eV, or −17 for Zr 4d. A shell may have gaps between its marks, so its centre is a mean and needn't be a level. Weight in a distant band can pull a mark far out, and the centre too.", "Densities of states are of both spins, and are converged to about 5%, except beside narrow peaks and in dips. Those at the Fermi level are averaged over about 0.1 eV, so beside a steep edge they take in its tail.", "The rest of the states lies in shells that aren't named, such as most elements' outer s, or in no orbital, as between the atoms. Most metals' empty p shells aren't projected on, so their neighbours' counts and shares take in part of that weight.", "These states are calculated without spin–orbit coupling, which would split Ir 5d.", "The remaining notes are on the crystal's structure and ground state.", "The magnetic orders were compared without spin–orbit coupling, which is strong on Ir, and can change which is lowest."], "caution": "The crystal's structure or ground state is in some doubt; see the notes after the results.", "structure": {"cell": {"a": 4.613, "c": 22.576}, "sites": [["Mg", "3a", 0, 0, 0], ["Zr", "3b", 0, 0, 0.5], ["Zr", "6c", 0, 0, 0.2553], ["Ir", "6c", 0, 0, 0.1286], ["Ir", "6c", 0, 0, 0.3789]], "relaxed_in": "r²SCAN", "starting_structure": "a calculated one from the Alexandria database"}, "values": {"filled_shells": {"Zr 4d": {"electrons_per_atom": 3.0, "centre_eV": -3.69, "lower_mark_eV": -5.6, "upper_mark_eV": -1.3}, "Ir 5d": {"electrons_per_atom": 8.1, "centre_eV": -3.43, "lower_mark_eV": -5.0, "upper_mark_eV": -1.8}}, "states_at_the_fermi_level_per_eV_per_atom": 0.76, "mean_states_per_eV_per_atom_in_ranges_from_the_fermi_level": {"−1.5 to 0 eV": 0.32, "−0.3 to 0 eV": 0.53, "0 to 0.3 eV": 0.87, "0 to 1.5 eV": 0.85}, "shares_at_the_fermi_level_percent": {"Ir 5d": 57, "Zr 4d": 27, "the rest": 16}, "states_at_the_fermi_level_per_eV_per_atom_of_its_element": {"Zr 4d": 0.54, "Ir 5d": 0.87}}, "ground_state": {"method": "r²SCAN", "program": "our DFT code", "energy_above_hull_meV_per_atom": 66, "magnetic_order": "ferromagnetic", "kind_of_order_is_decided_in_this_method": false}, "notes_on_the_results": {"notes": ["Within 1.5 eV of the Fermi level the density of states, per eV and atom and averaged over about 0.1 eV, is highest (1.04) at the upper end of that range. Within 1.5 eV of the Fermi level it is lowest (0.14) at −0.80 eV.", "The remaining notes are on the crystal's structure and ground state.", "The magnetic order is undecided, since the lowest states are too close to rank with confidence. DFT often gives a metal weak moments that the real one lacks, so this one's may not be real."]}, "run_times": {"this_property": ["Our DFT code, r²SCAN single point with density of states (8 atoms, 9×9×9 k-mesh, 17×17×17 k-mesh for the density of states, spin-polarised): 63 s on 16 vCPUs (AMD EPYC)."]}}